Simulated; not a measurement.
{"property": "capture of carriers at a defect's level", "host": "anatase TiO₂", "formula": "TiO2", "space_group": "I4_1/amd", "defect": "Al on a site of Ti", "symbol": "Al_Ti", "level": "(+1/0)", "series": ["Capture at the levels of Al_Ti in anatase TiO₂", "Capture at the (+1/0) level of Al_Ti in anatase TiO₂, alone and with a neighbouring defect", "Capture at the (+1/0) level of defects on a site of Ti in anatase TiO₂", "Capture at the (+1/0) level of Al on a cation's site, in several hosts"], "method": "Every value is calculated by DFT, and not measured, in our plane-wave PAW DFT code. Each is under its method's name: the screened hybrid HSE06; DD-r²SCAN, which is r²SCAN with a share of 1/ε∞ = 0.166 of unscreened exact exchange; the middle-range hybrid HISS; or plain r²SCAN, whose gap is too narrow. The cell has 162 sites, on r²SCAN's lattice, with one mean-value k-point and smooth cutoffs centred on 510 eV (HSE06 and HISS) and 540 eV (DD-r²SCAN and r²SCAN). Each charge's start came from a search of many sites, shapes and spins in r²SCAN and HSE06, on an earlier build. HSE06 relaxed those starts. To find two states that a downhill path joins, one charge's structure is then given the other charge and relaxed. Each method relaxed both states at those spins, and followed each along the line through the minima, with closed shells kept unpolarised. Lower electronic states were searched for at both minima's structures, and not at the other points. The points take a looser SCF tolerance than the default, which moved a test's energy by under 0.2 meV. Where the carrier leaves its orbital on the defect, the difference of the two curves is extended as a straight line. Levels have Kumagai and Oba's correction (Phys. Rev. B 89, 195205), and count from that method's own band edges. The ions beyond the cell are added, as a second vibration that a point charge displaces, to the relaxation energies, Huang–Rhys factors, light, barriers and cross-sections. Cross-sections follow Alkauskas, Yan and Van de Walle (Phys. Rev. B 90, 075202), on each method's anharmonic curves. All take HSE06's electron–phonon coupling with the bands within 26 meV of the edge, uncorrected for the cell's charge, and a point charge's Sommerfeld factor at HSE06's harmonic mean mass. That analysis is by our own code. There is no spin–orbit coupling, dispersion term, vibrational entropy or narrowing of the gap by vibrations.", "lab_check": {"result": "This kind missed most of the marks that were set before it was compared with measurements. Only its levels passed. The figures are HSE06's, mostly for Si, Ge and GaN, and no gate oxide or silicon nitride was checked.", "levels": "Passed in HSE06 and DD-r²SCAN, and missed in the other two. 55 of 57 were found, and missed by 0.13 eV on average (10% of the gap), and by up to 0.67. DD-r²SCAN's missed by 0.13, HISS's by 0.18 and r²SCAN's by 0.28. Differences within a host missed by 0.14 eV, which is 90% of their mean size, though those over 0.2 eV had the right sign in 93% of pairs. The only three in oxides (Ga₂O₃ and ZnO) were all about 0.4 eV too shallow (34 to 71% of their depth). HSE06's gaps of GaN and AlN are 8% too narrow, and the other hybrids' 5 to 16% too wide. Oxides' gaps may be further off.", "relaxation_energies": "Missed. 20 were too large by 0.17 eV on average (53% of the measured mean), as an offset and not a factor, and the other hybrids' were larger still. In GaN about 0.07 eV of that comes from how the measured ones are defined. Changes within a host were good to 28%, and those over 0.1 eV had the right sign in 96% of pairs. Ten phonon energies were 37% too low, largely as they leave out the ions beyond the cell.", "light": "Missed. All 16 energies were too low, by 0.45 eV on average (17%; DD-r²SCAN's missed by 12% and HISS's by 11%) and by up to 1.3 in ZnO, though changes over 0.2 eV within a host all had the right sign. Ten widths in GaN were within 11% on average, but their order was unreliable.", "cross_sections": "Missed badly. 30 of 44 got a value. The 16 that release under three times their relaxation energy were off by a median factor of 10, and by up to 10⁵. The other 14 were off by a median factor of about 6,000, and by up to 10¹⁰ or more, nearly all too low, as were all 7 at attractive centres.", "barriers": "Missed. The cross-sections' own had a value for only 11, which missed by 0.02 eV on average, or as much as their size. Of the 16 classical barriers on the curves, 8 were under 0.1 eV, and the rest were 0.12 to 2.3 eV. So a high barrier or a small cross-section here doesn't show that the real capture is slow."}, "known_error": "A random sample, of 69 levels of 25 defects, was repeated in HSE06 in a cell about twice as large, at one k-point. In gaps over 2 eV the levels moved by 0.3% of the gap on average, the relaxation energies by 1.5% of their mean and the barriers by 5% of theirs. In narrower gaps those were 1.3%, 7% and 27%, the last mostly in a few cases. Cross-sections typically moved under twofold, but at worst by over 10⁵ (in Ge). By the later, fuller set of those repeats, about one in nine distances between the minima, and one in seven Huang–Rhys factors, moved by 10% or more. Searching 26 crossings in all coordinates changed their barriers by about 20% of their mean, and lowered 5 by over 0.1 eV. In a small cell, VASP's HSE06 repeated 172 sums of the two relaxation energies to 0.3% of their mean in the wider gaps, and to 0.5% in the narrower. In one more it ended in another electronic state, and was 55% higher. A barrier that rests on an extended curve is rough. Searching 61 defects again, with three times the random moves, found a lower state at 7 of their 183 stable charges (4%).", "definitions": "Q is the mass-weighted distance along the straight line from the higher charge's minimum (x = 0) to the lower's (x = 1). A charge's relaxation energy is its energy at the other's structure above its own minimum. Its phonon energy is from the cell's curvature along Q about that minimum, and its Huang–Rhys factor counts the phonons in its relaxation. A barrier on the curves is the least classical energy at which the two states meet, with the carrier at its band's edge. Tunnelling or a crossing off the line can make a real activation energy far lower, and a repulsive centre's field adds to it. Marcus's is (released − λ)²/4λ, for the mean relaxation energy λ, where the two are within twofold. A capture is inverted if it releases more than the final charge's relaxation energy. Light's energies are vertical ones, between the level and that band's edge. They're given where they lie in the gap and both charges keep the carrier on the defect, and don't show that it glows. A width is at half height, for a Gaussian. It takes one vibration along the line for all those in the cell, and so is narrower than they would give wherever soft and stiff ones both take part. A cross-section is for direct capture by many phonons alone, into one final structure, and is the coefficient over √(3kT/m), with the density-of-states mass. It leaves out capture through excited or hydrogen-like states, other vibrations, Auger capture and light, so a real one can be far larger. The carrier is taken to be in its band, though many oxides trap holes by themselves. A host's atom between the sites, with an empty site beside it, has sometimes just swung aside by about 1 Å, with its bonds whole. A small v is a vacancy.", "notes_with_values_in_HSE06_unless_they_name_another_method": ["In this host HSE06 traps a hole with no defect, about 0.51 eV from its band's edge. So a defect binds one only by as much as its level is deeper than that.", "Some of these results are doubtful; see the notes after them."], "band_gap_eV": {"HSE06": 3.68, "DD-r²SCAN": 3.97, "HISS": 4.47, "r²SCAN": 2.52}, "level_above_valence_band_eV": {"HSE06": 0.65, "DD-r²SCAN": 0.84, "HISS": 1.21, "r²SCAN": -0.02}, "distance_between_the_minima_u½Å": {"HSE06": 2.43, "DD-r²SCAN": 2.44, "HISS": 2.58, "r²SCAN": 1.86}, "longest_move_of_an_atom_Å": {"HSE06": 0.2, "DD-r²SCAN": 0.2, "HISS": 0.22, "r²SCAN": 0.14}, "part_of_each_relaxation_energy_from_ions_beyond_the_cell_eV": 0.24, "states": [{"charge": 1, "net_spin_μB": 2, "structure_in_HSE06": "One Al lies on a 6-fold site of Ti, with 6 O at 1.87 to 2.06 Å.", "relaxation_is_a_rough_one_from_an_extended_curve_in": "HSE06, DD-r²SCAN and r²SCAN", "relaxation_energy_eV": {"HSE06": 1.05, "DD-r²SCAN": 1.09, "HISS": 1.45, "r²SCAN": 0.67}, "phonon_energy_meV": {"HSE06": 37, "DD-r²SCAN": 38, "HISS": 40, "r²SCAN": 29}, "Huang_Rhys_factor": {"HSE06": 24.0, "DD-r²SCAN": 25.0, "HISS": 32.0, "r²SCAN": 17.0}}, {"charge": 0, "net_spin_μB": 1, "structure_in_HSE06": "One Al lies on a 6-fold site of Ti, with 6 O at 1.85 to 1.94 Å.", "relaxation_energy_eV": {"HSE06": 1.37, "DD-r²SCAN": 1.41, "HISS": 1.62, "r²SCAN": 0.87}, "phonon_energy_meV": {"HSE06": 43, "DD-r²SCAN": 43, "HISS": 45, "r²SCAN": 43}, "Huang_Rhys_factor": {"HSE06": 29.0, "DD-r²SCAN": 29.0, "HISS": 33.0, "r²SCAN": 17.0}}], "electron_capture": {"reaction": "Al_Ti(+1) + e⁻ → Al_Ti(0)", "centre": "attractive", "energy_released_eV": {"HSE06": 3.03, "DD-r²SCAN": 3.13, "HISS": 3.26, "r²SCAN": 2.54}, "barrier_rests_on_an_extended_curve_in": "HSE06, DD-r²SCAN, HISS and r²SCAN", "Marcus's_barrier_eV": {"HSE06": 0.68, "DD-r²SCAN": 0.71, "HISS": 0.48, "r²SCAN": 1.02}, "emitted_light_eV": {"HSE06": 1.66, "DD-r²SCAN": 1.73, "HISS": 1.63, "r²SCAN": 1.67}, "its_width_at_0_K_eV": {"HSE06": 0.59, "DD-r²SCAN": 0.61, "HISS": 0.65, "r²SCAN": 0.51}, "doubts_on_the_cross_section": "An attractive centre often captures much faster through its hydrogen-like states.", "direct_multiphonon_cross_section_at_300_K_cm²": {"HSE06": 1.7e-21, "DD-r²SCAN": 1.2e-21, "HISS": 6.8e-21, "r²SCAN": 5.1e-23}, "its_range_among_the_hybrids_in_decades": 0.8, "in_HSE06": {"coupling_eV_per_u½Å": 0.0083, "coupling_taken_at": "Al_Ti(+1)", "Sommerfeld_factor_at_300_K": 2.9, "coefficient_at_300_K_cm³_per_s": 2.2e-14, "cross_section_cm²": {"150 K": 3.5e-22, "450 K": 1.1e-20}, "its_activation_energy_near_300_K_eV": 0.1}}, "hole_capture": {"reaction": "Al_Ti(0) + h⁺ → Al_Ti(+1)", "centre": "neutral", "energy_released_eV": {"HSE06": 0.65, "DD-r²SCAN": 0.84, "HISS": 1.21, "r²SCAN": -0.02}, "barrier_rests_on_an_extended_curve_in": "HSE06, DD-r²SCAN, HISS and r²SCAN", "barrier_on_the_curves_eV": {"HSE06": 0.05, "DD-r²SCAN": 0.02, "HISS": 0.02}, "Marcus's_barrier_eV": {"HSE06": 0.07, "DD-r²SCAN": 0.03, "HISS": 0.02, "r²SCAN": 0.2}, "absorbed_light_that_frees_the_carrier_eV": {"HSE06": 2.02, "DD-r²SCAN": 2.24, "HISS": 2.83, "r²SCAN": 0.86}, "direct_multiphonon_cross_section_at_300_K_cm²": {"HSE06": 4.3e-15, "DD-r²SCAN": 1.2e-14, "HISS": 1.1e-14, "r²SCAN": 1e-17}, "its_range_among_the_hybrids_in_decades": 0.4, "in_HSE06": {"coupling_eV_per_u½Å": 0.036, "coupling_taken_at": "Al_Ti(+1)", "Sommerfeld_factor_at_300_K": 1.0, "coefficient_at_300_K_cm³_per_s": 4.1e-08, "cross_section_cm²": {"150 K": 4.8e-15, "450 K": 4.1e-15}, "its_activation_energy_near_300_K_eV": 0.0}}, "agreement_between_methods": {"the_level_lies": {"in the gap's lower half": "HSE06, DD-r²SCAN and HISS", "outside the gap": "r²SCAN"}, "the_lower_barrier_on_the_curves_is": {"the hole's": "HSE06, DD-r²SCAN, HISS and r²SCAN"}, "the_electron's_capture_is": {"inverted": "HSE06, DD-r²SCAN, HISS and r²SCAN"}, "the_hole's_capture_is": {"not inverted": "HSE06, DD-r²SCAN, HISS and r²SCAN"}, "range_of_λ_among_the_hybrids_as_percent_of_its_mean": 24}, "atoms_in_HSE06": {"orbital_that_takes_the_carrier": "By Löwdin's projections at x = 0.5 and one k-point, which can make like atoms differ, it has 62% on O6 (mostly p), 6% on O10 (mostly p) and 6% on O9 (mostly p), and 3% on the half of the atoms that is furthest from the defect.", "bonds_and_near_distances_that_change_most_Å_from_+1_to_0": ["Ti1–O6 2.126 → 1.954", "Ti2–O6 2.065 → 1.895", "O6–Al1 2.063 → 1.926", "O11–Ti1 1.817 → 1.945", "Ti2–O12 1.843 → 1.967", "Ti3–O14 1.883 → 1.944"], "columns": "atom | place at x = 0, in Å from the defect's middle | move to x = 1, in Å | moments at x = 0 and 1, in μB | Bader charges likewise", "nearest_atoms": ["Al1 | 0.00 0.00 0.00 | 0.00 0.02 -0.05 | 0.02 0.01 | 2.60 2.60", "O1 | 0.00 -1.79 -0.52 | 0.00 0.01 0.05 | 0.01 0.00 | -1.34 -1.34", "O2 | 1.84 0.14 0.27 | 0.01 0.01 0.02 | 0.04 0.03 | -1.33 -1.31", "O3 | 0.00 0.03 1.87 | 0.00 0.00 -0.01 | 0.00 0.00 | -1.33 -1.32", "O4 | -1.85 0.14 0.27 | -0.01 0.01 0.03 | 0.04 0.03 | -1.32 -1.31", "O5 | 0.00 1.95 -0.33 | 0.00 0.00 0.05 | 0.83 0.82 | -0.84 -0.85", "O6 | 0.00 0.16 -2.06 | 0.00 -0.01 0.09 | 0.81 0.01 | -0.83 -1.32", "Ti1 | -0.01 -1.93 -2.48 | 0.00 0.18 0.03 | 0.00 0.00 | 2.43 2.45", "Ti2 | -0.01 2.15 -2.60 | 0.01 -0.19 0.05 | -0.01 0.00 | 2.41 2.43", "O7 | 1.87 -1.72 -2.88 | 0.02 -0.04 -0.01 | 0.03 0.00 | -1.22 -1.23", "O8 | -1.87 -1.73 -2.88 | -0.02 -0.04 -0.01 | 0.03 0.00 | -1.22 -1.23", "O9 | 1.87 1.94 -2.86 | 0.03 0.07 -0.02 | 0.05 0.00 | -1.22 -1.23", "O10 | -1.88 1.94 -2.86 | -0.03 0.07 -0.03 | 0.05 0.00 | -1.22 -1.23", "O11 | 0.00 -3.70 -2.08 | 0.00 0.05 0.02 | 0.00 0.00 | -1.21 -1.23", "O12 | -0.01 3.89 -2.01 | 0.00 -0.06 0.03 | 0.01 0.01 | -1.23 -1.24", "O13 | -0.01 2.09 -4.46 | 0.00 -0.12 0.03 | 0.00 0.00 | -1.20 -1.21", "Ti3 | -0.01 -5.63 -2.48 | 0.00 0.08 0.02 | 0.00 0.00 | 2.46 2.45", "O14 | -0.01 -7.46 -2.06 | 0.00 0.02 0.00 | 0.00 0.00 | -1.22 -1.23"]}, "curves_in_HSE06": {"columns": "x | Q in u½Å | the cell's energy in eV above its own minimum, of Al_Ti(+1) | of Al_Ti(0). Brackets mark a point that the curve leaves out, as one charge's electrons are changing their state there or before it, and a dash one that wasn't obtained.", "points": ["-1.53 | -3.73 | 2.614 | –", "-1.14 | -2.78 | 1.410 | –", "-0.76 | -1.85 | 0.609 | –", "-0.38 | -0.93 | 0.151 | (1.774)", "0.00 | 0.00 | 0.000 | 1.129", "0.25 | 0.61 | 0.060 | 0.660", "0.50 | 1.22 | 0.230 | 0.304", "0.75 | 1.82 | 0.473 | 0.079", "1.00 | 2.43 | (0.681) | 0.000", "1.34 | 3.25 | (0.837) | 0.155", "1.66 | 4.03 | – | 0.618", "1.97 | 4.79 | – | 1.420", "2.29 | 5.56 | – | 2.622"]}, "host_crystal": {"primitive_cell_Å": ["-3.7775 0.0000 0.0000", "0.0000 -3.7775 0.0000", "1.8888 1.8888 4.7904"], "supercell_matrix": [[2, -1, 2], [1, -2, -2], [4, 1, 1]], "nearest_image_Å": 12.8, "means_over_directions_in_r²SCAN": {"optical_permittivity": 6.02, "static_permittivity": 47.8, "mean_longitudinal_optical_phonon_meV": 100}, "masses_of_one_band_and_valley_in_HSE06": {"electron": {"density_of_states": 0.86, "harmonic_mean": 0.61}, "hole": {"density_of_states": 1.5, "harmonic_mean": 1.4}}}, "notes_on_the_results": {"notes_with_values_in_HSE06_unless_they_name_another_method": ["The search for starts, in HSE06 or r²SCAN, met a state well under its own lowest Al_Ti(+1), at this charge or another, in which the host had rearranged further or another defect had formed. That state wasn't taken as a start.", "The search for starts, in HSE06 or r²SCAN, met a state well under its own lowest Al_Ti(0), at this charge or another, in which the host had rearranged further or another defect had formed. That state wasn't taken as a start.", "In HISS the carrier changes its orbital on the defect between the minima. The curves keep to one orbital, so barriers beyond that change are less sure.", "In r²SCAN the level lies outside the gap, so one of the two charges would give up its carrier to a band.", "With no defect, this host traps two holes in HSE06 as an O–O bond, and this level is little deeper than that, if at all. "]}, "run_times": ["HSE06 relaxation and search for lower electronic states in our DFT code, 3 runs (162 atoms): 28 to 34 s each on one H100.", "HSE06 in our DFT code: both charges' relaxations, the points of both curves, and the searches for lower electronic states (162 atoms): 236 s on one H100.", "HSE06 relaxation of the perfect supercell, and band edges in the primitive cell, in our DFT code (162 atoms): 15 s on one H100.", "HSE06 electron–phonon couplings with the band edges in our DFT code (162 atoms): 126 s on one H100.", "DD-r²SCAN in our DFT code: both charges' relaxations, the points of both curves, and the searches for lower electronic states (162 atoms): 279 s on one H100.", "DD-r²SCAN relaxation of the perfect supercell, and band edges in the primitive cell, in our DFT code (162 atoms): 18 s on one H100.", "HISS in our DFT code: both charges' relaxations, the points of both curves, and the searches for lower electronic states (162 atoms): 284 s on one H100.", "HISS relaxation of the perfect supercell, and band edges in the primitive cell, in our DFT code (162 atoms): 43 s on one H100.", "r²SCAN in our DFT code: both charges' relaxations, the points of both curves, and the searches for lower electronic states (162 atoms): 1,214 s on 32 vCPUs (AMD EPYC 9755).", "r²SCAN relaxation of the perfect supercell, and band edges in the primitive cell, in our DFT code (162 atoms): 27 s on 32 vCPUs (AMD EPYC 9755)."]}